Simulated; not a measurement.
{"formula": "BaAgTe2", "space_group": "P4/nmm", "property": "Bader charges", "method": {"name": "r²SCAN+rVV10, with Bader's analysis of the density", "program": "our DFT code", "known_error": "In our tests on over 100 crystals, our DFT code's and VASP's mean charges of an element differed by 0.01 e in the median, and by about 0.3 e at most, in perchlorates, where our DFT code's match a calculation with all the electrons."}, "notes": ["Sites are numbered by element in the order of the structure's list, and are given only where an element's atoms differ by 0.05 e or more.", "A Bader charge is not an oxidation state: in a salt it's usually smaller, and in an alloy it also counts how the atoms share the space.", "Our own script averages the atoms' charges, and gives any maximum of the density on a bond between two like atoms of a non-metal or metalloid to those atoms.", "Electrons between the atoms, as in an electride, count as an atom's unless the density has a maximum there.", "The values leave out spin–orbit coupling."], "structure": {"origin_choice": 2, "cell": {"a": 4.706, "c": 11.246}, "sites": [["Ag", "2a", 0.75, 0.25, 0], ["Ba", "2c", 0.25, 0.25, 0.2726], ["Te", "2b", 0.75, 0.25, 0.5], ["Te", "2c", 0.25, 0.25, 0.8481]], "relaxed_in": "r²SCAN+rVV10", "starting_structure": "a calculated one from the Alexandria database"}, "values": {"mean_charges_e": {"Ag": 0.09, "Ba": 1.35, "Te": -0.72}, "charges_of_unlike_sites_e": {"Te1": -0.64, "Te2": -0.81}, "mean_basin_volumes_Å3": {"Ag": 21.9, "Ba": 27.3, "Te": 37.7}}, "ground_state": {"method": "r²SCAN+rVV10", "program": "our DFT code", "energy_above_hull_meV_per_atom": 37, "magnetic_order": "none"}, "run_times": {"this_property": ["Our DFT code, r²SCAN+rVV10 single point with Bader charges (8 atoms, 384 k-points): 26 s on 4 vCPUs (AMD EPYC)."]}}